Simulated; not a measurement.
{"material": "KTaO₃/SrZrO₃ on SrZrO₃(001)", "family": "junctions of perovskite oxides", "design": {"substrate": "SrZrO3", "face": "001", "first": "KTaO3", "second": "SrZrO3"}, "junction": "KTaO₃/SrZrO₃ on SrZrO₃(001)", "structure": "perovskite", "substrate": "SrZrO₃", "face": "(001)", "method": {"program": "dft", "version": "0.2.0 for most permittivities and relaxations of superlattices", "settings": "PAW at 520 eV. Each layer is relaxed in r²SCAN as a strained bulk crystal. Its band edges are those of a dielectric-dependent hybrid, which is PBE0 with its share of exact exchange set once to the inverse of the layer's electronic permittivity in r²SCAN. r²SCAN adds the shifts from a finer k-mesh and from spin–orbit coupling. The potentials at the atoms of an r²SCAN superlattice line up the two layers, whose middles are held while the interfaces relax, and the barriers are the mean of its two interfaces'."}, "check_against_measurements": {"summary": "The barrier for holes was compared with five measured junctions (Schafranek et al., 2011; Treske et al., 2015; Baniecki et al., 2017; Kim et al., 2019; Hoffmann et al., 2026), which are too few for a verdict. Two of the five are photoemission values that their authors think 0.3 and 0.4 eV too small, and two more junctions were left out since laboratories disagree. Its mean error was 0.58 eV in a value, more than the measured values' mean size of 0.34 eV, and 0.43 eV in a change between two junctions, which beats predicting no change (0.73 eV) only through one of the five. Two barriers calculated as 1.1 eV were measured as 0.16 and 0.30 eV, and one calculated as −0.54 eV as 0.15 eV. HSE06, which hadn't been chosen beforehand, did better on the same five, with 0.37 eV in a value and 0.16 eV in a change. The barrier for electrons did worse than predicting no change, with a mean error of 1.2 eV on six junctions, whose values were derived from valence offsets and gaps, or from tunnelling fits that their authors call underestimates (Kim et al., 2017 and 2019; Cho et al., 2021). Alloys and the gaps are unchecked.", "properties": {"barrier for holes": {"bar": "missed, with too few cases, an error in a change of 0.43 eV, against a bar of 0.35 and 0.73 for predicting no change, and an error in a value of 0.58 eV, against a bar of 0.17", "least_change_taken_as_resolved": "0.75 eV"}}, "failed": {"barrier for electrons": "an error in a change of 0.83 eV, against a bar of 0.13 and 0.27 for predicting no change"}}, "warnings": "An alloy is one small ordered cell, the interfaces are undoped, and the atoms don't vibrate. Whether a layer could be grown, or would relax its strain, separate or take another structure, is untested. Each bulk layer keeps a centre of inversion, so a ferroelectric is calculated unpolarised. The superlattice's free planes can polarise. In five junctions with a titanate, barring their moves in the plane changed the r²SCAN line-up by up to 0.05 eV. Relaxed in the DFT code's r²SCAN, eleven alloys' lattice constants lay from 0.1% below to 0.8% above the interpolated ones, so an alloy's strains can be out by that much. Two B cations in equal amounts are in rock-salt order, whose gap may be far from a random alloy's. The layers share an AO plane at one interface and a BO₂ plane at the other, and the barriers are the mean of the two. Those planes leave no charge even where the cations' valences differ, so any electron gas is left out.", "definitions": "The barrier for electrons is the second layer's conduction edge less the first's, and that for holes is the first's valence edge less the second's. Of the four methods, the last is the result, and the only one that the check against measurements speaks of. The substrate only sets the lattice in the plane. Strain is positive under tension, against a lattice that in an alloy is interpolated linearly between calculated ones.", "barriers_from_the_first_layer_into_the_second_eV": {"r²SCAN": {"electrons": 1.579, "holes": 0.295}, "HSE06": {"electrons": 1.612, "holes": 0.343}, "dielectric-dependent hybrid": {"electrons": 1.713, "holes": 0.56}, "that hybrid with spin–orbit coupling": {"electrons": 1.844, "holes": 0.556}}, "calculated_alignment": "straddling (type I)", "layers": [{"material": "KTaO₃", "is_an_ordered_model_of_an_alloy": false, "strains_along_the_cell_vectors_in_the_plane_percent": [2.99, 2.99], "principal_strains_in_the_plane_percent": [2.99, 2.99], "strain_along_the_growth_percent": -0.98, "mean_bonds_A": {"Ta–O": 2.028}, "mean_B_O_B_angles_degrees": {"in the plane": 180.0, "across the plane": 180.0}, "electronic_permittivity_r2scan": 5.01, "share_of_exact_exchange": 0.2, "orbitals_of_the_edges_r2scan": {"valence": {"O 2p": 1.0}, "conduction": {"Ta 5d": 1.0}}, "gap_eV": {"r²SCAN": 2.409, "HSE06": 3.346, "dielectric-dependent hybrid": 3.658, "that hybrid with spin–orbit coupling": 3.526}, "structure_before_relaxing_A": {"symbols": ["O", "O", "O", "O", "O", "O", "O", "O", "O", "O", "O", "O", "Ta", "Ta", "Ta", "Ta", "K", "K", "K", "K"], "cell": [[5.812, 0.0, 0.0], [0.0, 5.812, 0.0], [0.0, 0.0, 7.839955]], "positions": [[1.3077, 1.5983, -0.196009], [4.2137, 1.3077, 0.196009], [1.5983, 4.5043, -0.196009], [4.5043, 4.2137, 0.196009], [0.290585, 0.0, 1.959989], [2.615415, 2.906, 1.959989], [1.3077, 1.5983, 4.115986], [4.2137, 1.3077, 3.723969], [1.5983, 4.5043, 4.115986], [4.5043, 4.2137, 3.723969], [-0.290585, 0.0, 5.879966], [3.196585, 2.906, 5.879966], [0.0, 0.0, 0.0], [2.906, 2.906, 0.0], [0.0, 0.0, 3.919977], [2.906, 2.906, 3.919977], [2.906, 0.0, 1.959989], [0.0, 2.906, 1.959989], [2.906, 0.0, 5.879966], [0.0, 2.906, 5.879966]]}, "structure_after_relaxing_A": {"symbols": ["O", "O", "O", "O", "O", "O", "O", "O", "O", "O", "O", "O", "Ta", "Ta", "Ta", "Ta", "K", "K", "K", "K"], "cell": [[5.812, 0.0, 0.0], [0.0, 5.812, 0.0], [0.0, 0.0, 7.901485]], "positions": [[1.453119, 1.452881, 7.901651], [4.359119, 1.453119, -0.000166], [1.452881, 4.358881, 7.901651], [4.358881, 4.359119, -0.000166], [-0.00012, 7.9e-05, 1.975371], [2.90612, 2.906079, 1.975371], [1.453119, 1.452881, 3.950577], [4.359119, 1.453119, 3.950908], [1.452881, 4.358881, 3.950577], [4.358881, 4.359119, 3.950908], [5.81212, -7.9e-05, 5.926114], [2.90588, 2.905921, 5.926114], [-0.0, -0.0, -0.0], [2.906, 2.906, -0.0], [0.0, -0.0, 3.950743], [2.906, 2.906, 3.950743], [2.906164, 0.000229, 1.975371], [-0.000164, 2.906229, 1.975371], [2.905836, -0.000229, 5.926114], [0.000164, 2.905771, 5.926114]]}}, {"material": "SrZrO₃", "is_an_ordered_model_of_an_alloy": false, "strains_along_the_cell_vectors_in_the_plane_percent": [0.0, 0.0], "principal_strains_in_the_plane_percent": [0.0, 0.0], "strain_along_the_growth_percent": -0.1, "mean_bonds_A": {"Zr–O": 2.1}, "mean_B_O_B_angles_degrees": {"in the plane": 156.2, "across the plane": 155.5}, "electronic_permittivity_r2scan": 4.25, "share_of_exact_exchange": 0.236, "orbitals_of_the_edges_r2scan": {"valence": {"O 2p": 0.979, "Sr 5s": 0.009}, "conduction": {"O 2p": 0.024, "Zr 4d": 0.976}}, "gap_eV": {"r²SCAN": 4.283, "HSE06": 5.302, "dielectric-dependent hybrid": 5.932, "that hybrid with spin–orbit coupling": 5.925}, "structure_before_relaxing_A": {"symbols": ["O", "O", "O", "O", "O", "O", "O", "O", "O", "O", "O", "O", "Zr", "Zr", "Zr", "Zr", "Sr", "Sr", "Sr", "Sr"], "cell": [[5.812, 0.0, 0.0], [0.0, 5.812, 0.0], [0.0, 0.0, 8.22]], "positions": [[1.3077, 1.5983, -0.205485], [4.2137, 1.3077, 0.205485], [1.5983, 4.5043, -0.205485], [4.5043, 4.2137, 0.205485], [0.290621, 0.0, 2.055], [2.615379, 2.906, 2.055], [1.3077, 1.5983, 4.315485], [4.2137, 1.3077, 3.904515], [1.5983, 4.5043, 4.315485], [4.5043, 4.2137, 3.904515], [-0.290621, 0.0, 6.165], [3.196621, 2.906, 6.165], [0.0, 0.0, 0.0], [2.906, 2.906, 0.0], [0.0, 0.0, 4.11], [2.906, 2.906, 4.11], [2.906, 0.0, 2.055], [0.0, 2.906, 2.055], [2.906, 0.0, 6.165], [0.0, 2.906, 6.165]]}, "structure_after_relaxing_A": {"symbols": ["O", "O", "O", "O", "O", "O", "O", "O", "O", "O", "O", "O", "Zr", "Zr", "Zr", "Zr", "Sr", "Sr", "Sr", "Sr"], "cell": [[5.812, 0.0, 0.0], [0.0, 5.812, 0.0], [0.0, 0.0, 8.211578]], "positions": [[1.249176, 1.657868, 7.889033], [4.155176, 1.248132, 0.322545], [1.656824, 4.563868, 7.889033], [4.562824, 4.154132, 0.322545], [0.433001, 0.10454, 2.052894], [2.472999, 3.01054, 2.052894], [1.249176, 1.657868, 4.428333], [4.155176, 1.248132, 3.783244], [1.656824, 4.563868, 4.428333], [4.562824, 4.154132, 3.783244], [5.378999, -0.10454, 6.158683], [3.339001, 2.80146, 6.158683], [0.0, 0.0, 0.0], [2.906, 2.906, 0.0], [0.0, 0.0, 4.105789], [2.906, 2.906, 4.105789], [2.941757, -0.168638, 2.052894], [-0.035757, 2.737362, 2.052894], [2.870243, 0.168638, 6.158683], [0.035757, 3.074638, 6.158683]]}}], "superlattice": {"thicknesses_A": {"KTaO₃": 21.7, "SrZrO₃": 26.7}, "atoms_held": [1, 3, 6, 8, 11, 14, 17, 20, 23, 26, 29, 31, 34, 36, 39, 42, 45, 48, 51, 53, 56, 59, 63, 66, 70, 73, 76, 79, 82, 85, 89, 92, 95, 98, 102, 105, 108, 111, 115, 118], "structure_before_relaxing_A": {"symbols": ["O", "O", "O", "O", "O", "O", "O", "O", "O", "O", "O", "O", "O", "O", "O", "O", "O", "O", "O", "O", "O", "O", "O", "O", "O", "O", "O", "O", "O", "O", "O", "O", "O", "Ta", "Ta", "Ta", "Ta", "Ta", "Ta", "Ta", "Ta", "Ta", "Ta", "Ta", "K", "K", "K", "K", "K", "K", "K", "K", "K", "K", "K", "O", "O", "O", "O", "O", "O", "O", "O", "O", "O", "O", "O", "O", "O", "O", "O", "O", "O", "O", "O", "O", "O", "O", "O", "O", "O", "O", "O", "O", "O", "O", "O", "O", "O", "O", "O", "O", "O", "O", "Zr", "Zr", "Zr", "Zr", "Zr", "Zr", "Zr", "Zr", "Zr", "Zr", "Zr", "Zr", "Zr", "Sr", "Sr", "Sr", "Sr", "Sr", "Sr", "Sr", "Sr", "Sr", "Sr", "Sr", "Sr", "Sr"], "cell": [[5.812, 0.0, 0.0], [0.0, 5.812, 0.0], [0.0, 0.0, 48.416712]], "positions": [[1.453119, 1.452881, 0.000166], [1.453119, 1.452881, 7.901651], [1.453119, 1.452881, 15.803136], [4.359119, 1.453119, 7.901319], [4.359119, 1.453119, 15.802804], [1.452881, 4.358881, 0.000166], [1.452881, 4.358881, 7.901651], [1.452881, 4.358881, 15.803136], [4.358881, 4.359119, 7.901319], [4.358881, 4.359119, 15.802804], [5.81188, 7.9e-05, 1.975371], [5.81188, 7.9e-05, 9.876856], [5.81188, 7.9e-05, 17.778341], [2.90612, 2.906079, 1.975371], [2.90612, 2.906079, 9.876856], [2.90612, 2.906079, 17.778341], [1.453119, 1.452881, 3.950577], [1.453119, 1.452881, 11.852062], [1.453119, 1.452881, 19.753547], [4.359119, 1.453119, 3.950908], [4.359119, 1.453119, 11.852393], [4.359119, 1.453119, 19.753878], [1.452881, 4.358881, 3.950577], [1.452881, 4.358881, 11.852062], [1.452881, 4.358881, 19.753547], [4.358881, 4.359119, 3.950908], [4.358881, 4.359119, 11.852393], [4.358881, 4.359119, 19.753878], [0.00012, 5.811921, 5.926114], [0.00012, 5.811921, 13.827599], [2.90588, 2.905921, 5.926114], [2.90588, 2.905921, 13.827599], [2.90588, 2.905921, 21.729084], [0.0, 0.0, -0.0], [0.0, 0.0, 7.901485], [0.0, 0.0, 15.80297], [2.906, 2.906, 7.901485], [2.906, 2.906, 15.80297], [0.0, 0.0, 3.950743], [0.0, 0.0, 11.852228], [0.0, 0.0, 19.753713], [2.906, 2.906, 3.950743], [2.906, 2.906, 11.852228], [2.906, 2.906, 19.753713], [2.906164, 0.000229, 1.975371], [2.906164, 0.000229, 9.876856], [2.906164, 0.000229, 17.778341], [5.811836, 2.906229, 1.975371], [5.811836, 2.906229, 9.876856], [5.811836, 2.906229, 17.778341], [2.905836, 5.811771, 5.926114], [2.905836, 5.811771, 13.827599], [0.000164, 2.905771, 5.926114], [0.000164, 2.905771, 13.827599], [0.000164, 2.905771, 21.729084], [1.249176, 1.657868, 23.459434], [1.249176, 1.657868, 31.671012], [1.249176, 1.657868, 39.88259], [4.155176, 1.248132, 24.104524], [4.155176, 1.248132, 32.316102], [4.155176, 1.248132, 40.52768], [4.155176, 1.248132, 0.322545], [1.656824, 4.563868, 23.459434], [1.656824, 4.563868, 31.671012], [1.656824, 4.563868, 39.88259], [4.562824, 4.154132, 24.104524], [4.562824, 4.154132, 32.316102], [4.562824, 4.154132, 40.52768], [4.562824, 4.154132, 0.322545], [0.433001, 0.10454, 25.834873], [0.433001, 0.10454, 34.046451], [0.433001, 0.10454, 42.258029], [2.472999, 3.01054, 25.834873], [2.472999, 3.01054, 34.046451], [2.472999, 3.01054, 42.258029], [1.249176, 1.657868, 28.210312], [1.249176, 1.657868, 36.42189], [1.249176, 1.657868, 44.633468], [4.155176, 1.248132, 27.565223], [4.155176, 1.248132, 35.776801], [4.155176, 1.248132, 43.988379], [1.656824, 4.563868, 28.210312], [1.656824, 4.563868, 36.42189], [1.656824, 4.563868, 44.633468], [4.562824, 4.154132, 27.565223], [4.562824, 4.154132, 35.776801], [4.562824, 4.154132, 43.988379], [5.378999, 5.70746, 21.729084], [5.378999, 5.70746, 29.940662], [5.378999, 5.70746, 38.15224], [5.378999, 5.70746, 46.363818], [3.339001, 2.80146, 29.940662], [3.339001, 2.80146, 38.15224], [3.339001, 2.80146, 46.363818], [0.0, 0.0, 23.781979], [0.0, 0.0, 31.993557], [0.0, 0.0, 40.205135], [2.906, 2.906, 23.781979], [2.906, 2.906, 31.993557], [2.906, 2.906, 40.205135], [2.906, 2.906, 0.0], [0.0, 0.0, 27.887768], [0.0, 0.0, 36.099346], [0.0, 0.0, 44.310924], [2.906, 2.906, 27.887768], [2.906, 2.906, 36.099346], [2.906, 2.906, 44.310924], [2.941757, 5.643362, 25.834873], [2.941757, 5.643362, 34.046451], [2.941757, 5.643362, 42.258029], [5.776243, 2.737362, 25.834873], [5.776243, 2.737362, 34.046451], [5.776243, 2.737362, 42.258029], [2.870243, 0.168638, 21.729084], [2.870243, 0.168638, 29.940662], [2.870243, 0.168638, 38.15224], [2.870243, 0.168638, 46.363818], [0.035757, 3.074638, 29.940662], [0.035757, 3.074638, 38.15224], [0.035757, 3.074638, 46.363818]]}, "structure_after_relaxing_A": {"symbols": ["O", "O", "O", "O", "O", "O", "O", "O", "O", "O", "O", "O", "O", "O", "O", "O", "O", "O", "O", "O", "O", "O", "O", "O", "O", "O", "O", "O", "O", "O", "O", "O", "O", "Ta", "Ta", "Ta", "Ta", "Ta", "Ta", "Ta", "Ta", "Ta", "Ta", "Ta", "K", "K", "K", "K", "K", "K", "K", "K", "K", "K", "K", "O", "O", "O", "O", "O", "O", "O", "O", "O", "O", "O", "O", "O", "O", "O", "O", "O", "O", "O", "O", "O", "O", "O", "O", "O", "O", "O", "O", "O", "O", "O", "O", "O", "O", "O", "O", "O", "O", "O", "Zr", "Zr", "Zr", "Zr", "Zr", "Zr", "Zr", "Zr", "Zr", "Zr", "Zr", "Zr", "Zr", "Sr", "Sr", "Sr", "Sr", "Sr", "Sr", "Sr", "Sr", "Sr", "Sr", "Sr", "Sr", "Sr"], "cell": [[5.812, 0.0, 0.0], [0.0, 5.812, 0.0], [0.0, 0.0, 48.416712]], "positions": [[1.389643, 1.421136, -0.266664], [1.453119, 1.452881, 7.901651], [1.427227, 1.421105, 15.793735], [4.359119, 1.453119, 7.901319], [4.335179, 1.486437, 15.813342], [1.412833, 4.414885, -0.274603], [1.452881, 4.358881, 7.901651], [1.42843, 4.391268, 15.789708], [4.358881, 4.359119, 7.901319], [4.335221, 4.327571, 15.809866], [5.904061, -0.005706, 1.955677], [5.81188, 7.9e-05, 9.876856], [5.796956, -0.008683, 17.774617], [2.884736, 2.902324, 2.03085], [2.90612, 2.906079, 9.876856], [2.816312, 2.911113, 17.760525], [1.462506, 1.480855, 3.981588], [1.453119, 1.452881, 11.852062], [1.464628, 1.39837, 19.820039], [4.384304, 1.415684, 3.937351], [4.359119, 1.453119, 11.852393], [4.339738, 1.47801, 19.678497], [1.463388, 4.333386, 3.982449], [1.452881, 4.358881, 11.852062], [1.463147, 4.415763, 19.831293], [4.383614, 4.399557, 3.937989], [4.358881, 4.359119, 11.852393], [4.31993, 4.362183, 19.709871], [0.011587, 5.812336, 5.926266], [0.00012, 5.811921, 13.827599], [2.946794, 2.905393, 5.939836], [2.90588, 2.905921, 13.827599], [3.007378, 2.841298, 21.66113], [-0.046988, 0.033551, -0.022661], [0.0, 0.0, 7.901485], [0.168613, -0.000547, 15.799011], [2.906, 2.906, 7.901485], [3.070437, 2.9073, 15.800985], [-0.163724, 0.000965, 3.954263], [0.0, 0.0, 11.852228], [0.151037, 0.009591, 19.753825], [2.71766, 2.906991, 3.959343], [2.906, 2.906, 11.852228], [3.080335, 2.920346, 19.739171], [2.850107, 0.014839, 1.992144], [2.906164, 0.000229, 9.876856], [2.993875, 0.005692, 17.741099], [5.734312, 2.91881, 1.99527], [5.811836, 2.906229, 9.876856], [5.90994, 2.909275, 17.763778], [2.863211, 5.812553, 5.94697], [2.905836, 5.811771, 13.827599], [-0.055434, 2.906307, 5.946588], [0.000164, 2.905771, 13.827599], [0.060079, 2.937393, 21.755054], [1.301623, 1.630795, 23.680397], [1.249176, 1.657868, 31.671012], [1.247329, 1.658088, 39.887759], [4.186698, 1.2558, 23.974003], [4.155176, 1.248132, 32.316102], [4.151107, 1.24307, 40.526342], [4.394761, 1.407425, -0.005475], [1.755433, 4.635612, 23.53536], [1.656824, 4.563868, 31.671012], [1.658319, 4.565333, 39.884486], [4.564261, 4.18328, 24.064383], [4.562824, 4.154132, 32.316102], [4.567751, 4.148771, 40.525701], [4.396263, 4.402071, -0.0232], [0.389032, 0.051613, 25.842771], [0.433001, 0.10454, 34.046451], [0.413825, 0.098679, 42.258209], [2.523588, 3.036707, 25.841864], [2.472999, 3.01054, 34.046451], [2.489253, 3.013348, 42.250959], [1.252244, 1.65927, 28.187962], [1.249176, 1.657868, 36.42189], [1.183746, 1.717902, 44.568498], [4.152562, 1.238466, 27.562526], [4.155176, 1.248132, 35.776801], [4.122284, 1.214469, 44.043911], [1.665386, 4.564274, 28.219298], [1.656824, 4.563868, 36.42189], [1.71253, 4.621826, 44.579458], [4.590001, 4.131369, 27.600376], [4.562824, 4.154132, 35.776801], [4.593622, 4.125354, 44.061], [5.58376, 5.815445, 21.651908], [5.379505, 5.714731, 29.945964], [5.378999, 5.70746, 38.15224], [5.533329, 5.776515, 46.38832], [3.340705, 2.792403, 29.945792], [3.339001, 2.80146, 38.15224], [3.210881, 2.820026, 46.3512], [0.06365, -0.027827, 23.801085], [0.0, 0.0, 31.993557], [-0.00384, -0.000191, 40.19913], [2.899188, 2.901648, 23.808202], [2.906, 2.906, 31.993557], [2.909139, 2.906463, 40.198419], [2.886645, 2.949149, -0.024879], [-0.001104, -0.002317, 27.896481], [0.0, 0.0, 36.099346], [0.020762, -0.010668, 44.302184], [2.920913, 2.91397, 27.896027], [2.906, 2.906, 36.099346], [2.880839, 2.89324, 44.299677], [2.947138, 5.671209, 25.785327], [2.941757, 5.643362, 34.046451], [2.936853, 5.640199, 42.266506], [5.800083, 2.74233, 25.816516], [5.776243, 2.737362, 34.046451], [5.779128, 2.73487, 42.270017], [3.003534, 0.086667, 21.754473], [2.8717, 0.171426, 29.937589], [2.870243, 0.168638, 38.15224], [2.909521, 0.098525, 46.408829], [0.039979, 3.073422, 29.930796], [0.035757, 3.074638, 38.15224], [-0.036487, 2.989528, 46.407202]]}}, "run_times": ["r²SCAN relaxation of a strained layer in the DFT code, 4 runs (20 atoms): 38 to 67 s each on 16 vCPUs (AMD EPYC, Intel Xeon).", "r²SCAN bands and permittivity of a strained layer in the DFT code, 2 runs (20 atoms): 97 to 98 s each on 16 vCPUs (AMD EPYC, Intel Xeon).", "r²SCAN, HSE06, dielectric-dependent hybrid and spin–orbit levels of a strained layer in the DFT code, 2 runs (20 atoms): 198 to 235 s each on 16 vCPUs (Intel Xeon).", "r²SCAN relaxation of the superlattice (120 atoms): 362 s on 16 vCPUs (Intel Xeon)."]}